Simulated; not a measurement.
{"material": "amorphous Si₀.₉Y₀.₁O₁.₆₇N₀.₁₉ on 3C-SiC", "family": "amorphous insulators on silicon, germanium and other cubic channels", "design": {"channel": "3C-SiC", "host": "Si", "guest": "Y", "share": 0.1, "nitrogen": 0.1}, "what": "one periodic stack of amorphous Si₀.₉Y₀.₁O₁.₆₇N₀.₁₉ and 3C-SiC(001), with two interfaces", "formula": "Y3C60N7O68Si97", "method": "A stack is periodic, with two abrupt interfaces on 3C-SiC(001), and has no native oxide, interlayer, hydrogen or fixed charge. Both of the channel's faces end in Si. The insulator has just enough extra anions to take the electrons of the faces' cut bonds. The insulator was melted and quenched between the faces by the learned potential PET-MAD, with every mass set to 25 u, under restraints that keep the channel whole, its back bonds free of anions, the anions apart and the film unpolarised. Then r²SCAN relaxed it for up to about eight steps at one k-point, with the channel's inner planes held, and lined up the two sides by the potentials at their atoms. The insulator's edges are medians over 6 cells of the glass alone, which PET-MAD quenched and r²SCAN relaxed. They are from PBE0 with 1/ε∞ of exact exchange, in one snapshot of PET-MAD's zero-point and 300 K vibrations. The channel's edges are HSE06's at r²SCAN's lattice, with the valence edge raised as spin–orbit coupling raises r²SCAN's. The code is our DFT code, but for the channel's lattice and spin–orbit shift and the glass's ε∞, which are VASP's.", "check_against_measurements": {"summary": "This method failed its check, against internal photoemission from one group on 12 channels and photoemission from seven groups on silicon. Between channels, a change in the insulator's conduction edge over the channel's valence edge was 0.68 eV off (root mean square), where 0.5 was allowed and predicting no change gives 0.70. A change of insulator was 0.69 eV off for electrons, against 0.64, and 0.87 for holes, against 0.92. Without silica, both were about twice as far off as predicting no change. Against internal photoemission, the conduction edges of insulators other than silica lay 0.5 eV too low on silicon, on average, and 0.5 eV too high on germanium. Barriers for holes were 0.7 eV too high on average, and Al₂O₃'s and HfO₂'s on silicon 0.9 to 2.3 eV too high. Nine of the alloy channels weren't compared, SiGe among them. The channel's gap, which the barrier for electrons subtracts, is unchecked, as are the density, the permittivity and the bonds.", "properties": {}}, "caveats": ["The potential feels no long-range field, and it sets where the ions near the interface end up, and so the interface's dipole. Melting eight pairs again in r²SCAN moved their mean barriers by up to 0.7 eV, and the standard errors leave that out.", "A stack has a gap if r²SCAN gives it over 0.3 eV at its one k-point. The others are averaged in, and the mean is unsound if they are the majority.", "By our own rule, a cell is partly crystallised if its cations' strongest Bragg peak is over half a perfect crystal's. Glassy ones have 0.15 to 0.4 of it, and some lie between.", "The hybrid's gaps of these glasses can miss those of real films by about 2 eV either way. Silica's is 9.9 eV against a measured 8.9 (Afanas'ev and Stesmans, 2000)."], "against_photoemission": "This very pair wasn't compared. In the check's SiO₂ on 3C-SiC, the insulator's conduction edge over the channel's valence edge is within 0.1 eV of one group's measured value, and the barrier for holes is 1.09 eV above what follows from that group's gap of the insulator. Nitrogen moves the valence edge, and this design may miss by another amount.", "this_stack": {"electron_barrier_ev": 4.55, "hole_barrier_ev": 1.108, "r2scan_gap_at_one_k_point_ev": 0.517}, "mean_of_all_stacks": {"electron_barrier_ev": 3.096, "hole_barrier_ev": 2.561, "percent_with_a_gap": 100.0}, "partly_crystallised": false, "strongest_bragg_peak_of_the_cations": 0.237, "mean_atom_of_the_channel_faces": {"bonds_to_insulator_anions": 1.95, "bonds_to_insulator_cations": 0.0, "bonds_along_the_face": 0.0, "share_with_under_four_bonds": 0.05}, "largest_force_left_ev_angstrom": 0.038, "quench_ps": 13.8, "structure_from_learned_potential": {"lattice_angstrom": [[8.708, 4.354, 0.0], [-4.354, 8.708, 0.0], [0.0, 0.0, 31.195]], "sites_fractional": [["Si", 0.0286, 0.019, 0.4251], ["Si", 0.3156, 0.1034, 0.4143], ["Si", 0.1831, 0.3903, 0.4178], ["Si", 0.4635, 0.4842, 0.4214], ["Si", 0.3877, 0.795, 0.4143], ["Si", 0.6658, 0.897, 0.4192], ["Si", 0.6021, 0.1984, 0.4149], ["Si", 0.895, 0.3018, 0.4155], ["Si", 0.835, 0.6109, 0.4168], ["Si", 0.1118, 0.7046, 0.4152], ["C", 0.2491, 0.2497, 0.3819], ["C", 0.3514, 0.9489, 0.3811], ["C", 0.446, 0.6397, 0.385], ["C", 0.5472, 0.354, 0.385], ["C", 0.6476, 0.0469, 0.382], ["C", 0.7511, 0.7543, 0.3867], ["C", 0.8531, 0.4548, 0.3823], ["C", 0.9521, 0.1478, 0.3853], ["C", 0.0521, 0.8603, 0.3862], ["C", 0.1508, 0.5474, 0.3829], ["Si", 0.0993, 0.1984, 0.3482], ["Si", 0.1989, 0.9027, 0.3482], ["Si", 0.2987, 0.5963, 0.348], ["Si", 0.3985, 0.3015, 0.3481], ["Si", 0.4999, 0.9993, 0.347], ["Si", 0.6004, 0.6962, 0.3501], ["Si", 0.6991, 0.4038, 0.3492], ["Si", 0.802, 0.0966, 0.3493], ["Si", 0.9011, 0.8063, 0.3502], ["Si", 0.0019, 0.5002, 0.3474], ["C", 0.15, 0.05, 0.314], ["C", 0.45, 0.15, 0.314], ["C", 0.35, 0.45, 0.314], ["C", 0.65, 0.55, 0.314], ["C", 0.55, 0.85, 0.314], ["C", 0.85, 0.95, 0.314], ["C", 0.75, 0.25, 0.314], ["C", 0.05, 0.35, 0.314], ["C", 0.95, 0.65, 0.314], ["C", 0.25, 0.75, 0.314], ["Si", 0.0, 0.0, 0.2792], ["Si", 0.3, 0.1, 0.2792], ["Si", 0.2, 0.4, 0.2792], ["Si", 0.5, 0.5, 0.2792], ["Si", 0.4, 0.8, 0.2792], ["Si", 0.7, 0.9, 0.2792], ["Si", 0.6, 0.2, 0.2792], ["Si", 0.9, 0.3, 0.2792], ["Si", 0.8, 0.6, 0.2792], ["Si", 0.1, 0.7, 0.2792], ["C", 0.25, 0.25, 0.2443], ["C", 0.35, 0.95, 0.2443], ["C", 0.45, 0.65, 0.2443], ["C", 0.55, 0.35, 0.2443], ["C", 0.65, 0.05, 0.2443], ["C", 0.75, 0.75, 0.2443], ["C", 0.85, 0.45, 0.2443], ["C", 0.95, 0.15, 0.2443], ["C", 0.05, 0.85, 0.2443], ["C", 0.15, 0.55, 0.2443], ["Si", 0.1, 0.2, 0.2094], ["Si", 0.2, 0.9, 0.2094], ["Si", 0.3, 0.6, 0.2094], ["Si", 0.4, 0.3, 0.2094], ["Si", 0.5, 1.0, 0.2094], ["Si", 0.6, 0.7, 0.2094], ["Si", 0.7, 0.4, 0.2094], ["Si", 0.8, 0.1, 0.2094], ["Si", 0.9, 0.8, 0.2094], ["Si", 1.0, 0.5, 0.2094], ["C", 0.15, 0.05, 0.1745], ["C", 0.45, 0.15, 0.1745], ["C", 0.35, 0.45, 0.1745], ["C", 0.65, 0.55, 0.1745], ["C", 0.55, 0.85, 0.1745], ["C", 0.85, 0.95, 0.1745], ["C", 0.75, 0.25, 0.1745], ["C", 0.05, 0.35, 0.1745], ["C", 0.95, 0.65, 0.1745], ["C", 0.25, 0.75, 0.1745], ["Si", 0.0, 0.0, 0.1396], ["Si", 0.3, 0.1, 0.1396], ["Si", 0.2, 0.4, 0.1396], ["Si", 0.5, 0.5, 0.1396], ["Si", 0.4, 0.8, 0.1396], ["Si", 0.7, 0.9, 0.1396], ["Si", 0.6, 0.2, 0.1396], ["Si", 0.9, 0.3, 0.1396], ["Si", 0.8, 0.6, 0.1396], ["Si", 0.1, 0.7, 0.1396], ["C", 0.25, 0.25, 0.1047], ["C", 0.35, 0.95, 0.1047], ["C", 0.45, 0.65, 0.1047], ["C", 0.55, 0.35, 0.1047], ["C", 0.65, 0.05, 0.1047], ["C", 0.75, 0.75, 0.1047], ["C", 0.85, 0.45, 0.1047], ["C", 0.95, 0.15, 0.1047], ["C", 0.05, 0.85, 0.1047], ["C", 0.15, 0.55, 0.1047], ["Si", 0.0999, 0.1966, 0.0698], ["Si", 0.2005, 0.8979, 0.0706], ["Si", 0.3007, 0.6003, 0.0689], ["Si", 0.4029, 0.3022, 0.0673], ["Si", 0.4998, 0.0009, 0.0695], ["Si", 0.5982, 0.7034, 0.0709], ["Si", 0.6943, 0.4033, 0.0686], ["Si", 0.8014, 0.0967, 0.0687], ["Si", 0.9019, 0.7975, 0.0708], ["Si", 0.0001, 0.5012, 0.0707], ["C", 0.15, 0.0468, 0.0349], ["C", 0.4516, 0.1517, 0.0309], ["C", 0.3522, 0.4494, 0.0305], ["C", 0.6468, 0.5575, 0.0363], ["C", 0.5488, 0.8519, 0.0361], ["C", 0.8547, 0.9443, 0.0347], ["C", 0.745, 0.2441, 0.0296], ["C", 0.0509, 0.3469, 0.0336], ["C", 0.9515, 0.6482, 0.0357], ["C", 0.2483, 0.7514, 0.0357], ["Si", 0.0086, 0.976, 0.0003], ["Si", 0.2966, 0.097, 0.0001], ["Si", 0.1969, 0.4034, 0.9983], ["Si", 0.495, 0.5458, 0.996], ["Si", 0.3953, 0.8103, 0.9994], ["Si", 0.7031, 0.8832, 0.0025], ["Si", 0.6041, 0.1644, 0.9918], ["Si", 0.8909, 0.3261, 0.0039], ["Si", 0.7968, 0.6049, 0.0028], ["Si", 0.1038, 0.6927, 0.0014], ["O", 0.4208, 0.0713, 0.59], ["Y", 0.0992, 0.2459, 0.6117], ["O", 0.5837, 0.8456, 0.5873], ["O", 0.2214, 0.2391, 0.9681], ["Si", 0.6677, 0.5588, 0.5], ["N", 0.621, 0.2554, 0.594], ["Si", 0.3924, 0.4214, 0.5025], ["Si", 0.9708, 0.4587, 0.7929], ["O", 0.4605, 0.6284, 0.7376], ["O", 0.425, 0.1425, 0.6976], ["N", 0.4794, 0.288, 0.5274], ["Y", 0.2601, 0.5851, 0.5974], ["O", 0.928, 0.404, 0.8399], ["O", 0.2508, 0.2246, 0.7592], ["O", 0.7176, 0.4376, 0.5303], ["O", 0.9563, 0.0262, 0.4729], ["Si", 0.2743, 0.3948, 0.7687], ["Si", 0.5571, 0.8709, 0.7926], ["Si", 0.149, 0.8951, 0.6221], ["Si", 0.9119, 0.1865, 0.7688], ["O", 0.7544, 0.1721, 0.5169], ["O", 0.5864, 0.2696, 0.8274], ["O", 0.3447, 0.9584, 0.9749], ["N", 0.3923, 0.4552, 0.8039], ["Si", 0.0566, 0.9415, 0.7148], ["O", 0.3181, 0.327, 0.5986], ["Si", 0.503, 0.9982, 0.7061], ["Si", 0.0867, 0.1621, 0.9267], ["O", 0.3274, 0.6139, 0.6593], ["O", 0.4804, 0.9152, 0.6611], ["Si", 0.7544, 0.6409, 0.7694], ["O", 0.3039, 0.838, 0.6027], ["O", 0.1047, 0.0281, 0.5966], ["Si", 0.8642, 0.3059, 0.8764], ["Si", 0.9443, 0.6263, 0.6095], ["O", 0.4621, 0.9251, 0.7501], ["O", 0.1834, 0.0594, 0.4427], ["O", 0.3228, 0.5304, 0.5324], ["O", 0.9077, 0.6118, 0.7874], ["N", 0.4352, 0.6794, 0.9693], ["O", 0.6416, 0.7048, 0.5207], ["O", 0.5674, 0.5159, 0.6675], ["O", 0.4614, 0.7421, 0.8109], ["O", 0.8014, 0.9223, 0.5398], ["Si", 0.6753, 0.1274, 0.8258], ["O", 0.741, 0.3858, 0.9005], ["O", 0.4673, 0.4031, 0.8881], ["O", 0.7602, 0.1376, 0.7801], ["O", 0.1688, 0.2179, 0.6748], ["O", 0.7464, 0.2543, 0.4379], ["Si", 0.8174, 0.02, 0.6915], ["O", 0.8419, 0.5805, 0.6469], ["O", 0.9118, 0.3495, 0.7575], ["N", 0.3355, 0.4075, 0.7161], ["O", 0.9933, 0.2896, 0.9113], ["O", 0.9835, 0.1002, 0.965], ["O", 0.8322, 0.6916, 0.576], ["O", 0.6447, 0.5506, 0.7964], ["Si", 0.8119, 0.0263, 0.5001], ["O", 0.0218, 0.1501, 0.8039], ["Si", 0.5898, 0.3681, 0.9204], ["O", 0.0367, 0.3471, 0.4419], ["O", 0.7181, 0.9639, 0.4626], ["O", 0.1326, 0.4688, 0.7824], ["O", 0.9417, 0.1011, 0.7209], ["O", 0.2508, 0.7498, 0.4418], ["Y", 0.2082, 0.0591, 0.8184], ["O", 0.1582, 0.9255, 0.6735], ["O", 0.9094, 0.8797, 0.6944], ["O", 0.6644, 0.0171, 0.9744], ["O", 0.1293, 0.9291, 0.7588], ["O", 0.8003, 0.1598, 0.8618], ["Si", 0.7659, 0.242, 0.6264], ["O", 0.7546, 0.5606, 0.4575], ["O", 0.5851, 0.4625, 0.9618], ["O", 0.3168, 0.2275, 0.8421], ["O", 0.4596, 0.1471, 0.4396], ["O", 0.1531, 0.064, 0.8938], ["O", 0.7595, 0.3381, 0.6694], ["O", 0.699, 0.7978, 0.7714], ["Si", 0.4224, 0.5432, 0.6945], ["O", 0.5251, 0.5063, 0.4743], ["N", 0.5771, 0.9914, 0.8282], ["O", 0.051, 0.5046, 0.5967], ["Si", 0.4399, 0.3329, 0.8411], ["O", 0.0548, 0.8333, 0.9751], ["O", 0.8535, 0.4635, 0.9773], ["Si", 0.4465, 0.2364, 0.5824], ["Si", 0.6576, 0.2847, 0.5409], ["O", 0.8049, 0.0866, 0.6443], ["O", 0.7587, 0.5755, 0.7219], ["Si", 0.4849, 0.5932, 0.7887], ["O", 0.1448, 0.5467, 0.9747], ["O", 0.5652, 0.221, 0.9446], ["O", 0.9756, 0.6608, 0.4417], ["O", 0.062, 0.7509, 0.6149], ["O", 0.5247, 0.8336, 0.4403], ["O", 0.755, 0.7448, 0.9759], ["O", 0.888, 0.2792, 0.5948], ["Si", 0.7148, 0.7944, 0.559], ["Si", 0.4519, 0.9205, 0.6106], ["N", 0.321, 0.4194, 0.45], ["Si", 0.7308, 0.5021, 0.6774], ["Si", 0.2932, 0.2401, 0.707], ["O", 0.6672, 0.0189, 0.7096]]}, "structure_after_r2scan": {"lattice_angstrom": [[8.708, 4.354, 0.0], [-4.354, 8.708, 0.0], [0.0, 0.0, 31.195]], "sites_fractional": [["Si", 0.0285, 0.0194, 0.4256], ["Si", 0.3153, 0.1032, 0.415], ["Si", 0.1837, 0.3905, 0.4186], ["Si", 0.4645, 0.4845, 0.4222], ["Si", 0.388, 0.7951, 0.415], ["Si", 0.6668, 0.8962, 0.4197], ["Si", 0.6018, 0.1983, 0.4156], ["Si", 0.8956, 0.3018, 0.4162], ["Si", 0.8339, 0.6117, 0.4177], ["Si", 0.1117, 0.7049, 0.4157], ["C", 0.2491, 0.2499, 0.3824], ["C", 0.3516, 0.9489, 0.3816], ["C", 0.446, 0.6398, 0.3855], ["C", 0.5472, 0.3541, 0.3855], ["C", 0.6478, 0.0468, 0.3827], ["C", 0.751, 0.754, 0.3868], ["C", 0.8524, 0.4553, 0.3833], ["C", 0.9521, 0.148, 0.3856], ["C", 0.0521, 0.8606, 0.3865], ["C", 0.151, 0.5474, 0.3834], ["Si", 0.0997, 0.1985, 0.3486], ["Si", 0.199, 0.9032, 0.3486], ["Si", 0.2988, 0.5961, 0.3484], ["Si", 0.3984, 0.3016, 0.3485], ["Si", 0.5001, 0.9992, 0.3475], ["Si", 0.6003, 0.6963, 0.3504], ["Si", 0.6992, 0.4038, 0.3497], ["Si", 0.8017, 0.0968, 0.3497], ["Si", 0.9012, 0.806, 0.3505], ["Si", 0.0016, 0.5003, 0.348], ["C", 0.15, 0.05, 0.314], ["C", 0.45, 0.15, 0.314], ["C", 0.35, 0.45, 0.314], ["C", 0.65, 0.55, 0.314], ["C", 0.55, 0.85, 0.314], ["C", 0.85, 0.95, 0.314], ["C", 0.75, 0.25, 0.314], ["C", 0.05, 0.35, 0.314], ["C", 0.95, 0.65, 0.314], ["C", 0.25, 0.75, 0.314], ["Si", 0.0, 0.0, 0.2792], ["Si", 0.3, 0.1, 0.2792], ["Si", 0.2, 0.4, 0.2792], ["Si", 0.5, 0.5, 0.2792], ["Si", 0.4, 0.8, 0.2792], ["Si", 0.7, 0.9, 0.2792], ["Si", 0.6, 0.2, 0.2792], ["Si", 0.9, 0.3, 0.2792], ["Si", 0.8, 0.6, 0.2792], ["Si", 0.1, 0.7, 0.2792], ["C", 0.25, 0.25, 0.2443], ["C", 0.35, 0.95, 0.2443], ["C", 0.45, 0.65, 0.2443], ["C", 0.55, 0.35, 0.2443], ["C", 0.65, 0.05, 0.2443], ["C", 0.75, 0.75, 0.2443], ["C", 0.85, 0.45, 0.2443], ["C", 0.95, 0.15, 0.2443], ["C", 0.05, 0.85, 0.2443], ["C", 0.15, 0.55, 0.2443], ["Si", 0.1, 0.2, 0.2094], ["Si", 0.2, 0.9, 0.2094], ["Si", 0.3, 0.6, 0.2094], ["Si", 0.4, 0.3, 0.2094], ["Si", 0.5, 1.0, 0.2094], ["Si", 0.6, 0.7, 0.2094], ["Si", 0.7, 0.4, 0.2094], ["Si", 0.8, 0.1, 0.2094], ["Si", 0.9, 0.8, 0.2094], ["Si", 1.0, 0.5, 0.2094], ["C", 0.15, 0.05, 0.1745], ["C", 0.45, 0.15, 0.1745], ["C", 0.35, 0.45, 0.1745], ["C", 0.65, 0.55, 0.1745], ["C", 0.55, 0.85, 0.1745], ["C", 0.85, 0.95, 0.1745], ["C", 0.75, 0.25, 0.1745], ["C", 0.05, 0.35, 0.1745], ["C", 0.95, 0.65, 0.1745], ["C", 0.25, 0.75, 0.1745], ["Si", 0.0, 0.0, 0.1396], ["Si", 0.3, 0.1, 0.1396], ["Si", 0.2, 0.4, 0.1396], ["Si", 0.5, 0.5, 0.1396], ["Si", 0.4, 0.8, 0.1396], ["Si", 0.7, 0.9, 0.1396], ["Si", 0.6, 0.2, 0.1396], ["Si", 0.9, 0.3, 0.1396], ["Si", 0.8, 0.6, 0.1396], ["Si", 0.1, 0.7, 0.1396], ["C", 0.25, 0.25, 0.1047], ["C", 0.35, 0.95, 0.1047], ["C", 0.45, 0.65, 0.1047], ["C", 0.55, 0.35, 0.1047], ["C", 0.65, 0.05, 0.1047], ["C", 0.75, 0.75, 0.1047], ["C", 0.85, 0.45, 0.1047], ["C", 0.95, 0.15, 0.1047], ["C", 0.05, 0.85, 0.1047], ["C", 0.15, 0.55, 0.1047], ["Si", 0.0999, 0.1969, 0.0698], ["Si", 0.2003, 0.8983, 0.0706], ["Si", 0.3006, 0.6004, 0.0687], ["Si", 0.4026, 0.3016, 0.0674], ["Si", 0.5, 0.001, 0.0692], ["Si", 0.5982, 0.7028, 0.0709], ["Si", 0.6949, 0.4025, 0.0685], ["Si", 0.8009, 0.0972, 0.0686], ["Si", 0.9018, 0.7978, 0.0709], ["Si", 0.9997, 0.501, 0.0705], ["C", 0.1499, 0.0473, 0.0355], ["C", 0.4511, 0.1521, 0.0312], ["C", 0.3513, 0.4488, 0.0314], ["C", 0.647, 0.5565, 0.037], ["C", 0.5488, 0.8513, 0.0367], ["C", 0.854, 0.9445, 0.0354], ["C", 0.7452, 0.2442, 0.0302], ["C", 0.05, 0.3469, 0.0342], ["C", 0.9511, 0.6487, 0.0363], ["C", 0.2476, 0.752, 0.0363], ["Si", 0.0069, 0.9783, 0.0014], ["Si", 0.2966, 0.0959, 0.0005], ["Si", 0.1962, 0.4047, 0.9994], ["Si", 0.4952, 0.5423, 0.9973], ["Si", 0.3955, 0.8087, 0.0003], ["Si", 0.7029, 0.8832, 0.0032], ["Si", 0.604, 0.166, 0.9922], ["Si", 0.8919, 0.3228, 0.0035], ["Si", 0.7967, 0.604, 0.0036], ["Si", 0.1026, 0.6946, 0.0022], ["O", 0.4234, 0.0726, 0.594], ["Y", 0.1044, 0.2441, 0.6141], ["O", 0.5874, 0.8477, 0.59], ["O", 0.2196, 0.2393, 0.9692], ["Si", 0.6678, 0.558, 0.5016], ["N", 0.6248, 0.2555, 0.5951], ["Si", 0.3923, 0.4203, 0.5034], ["Si", 0.9755, 0.4601, 0.7942], ["O", 0.4628, 0.6242, 0.7395], ["O", 0.4245, 0.1384, 0.7009], ["N", 0.4793, 0.2883, 0.5295], ["Y", 0.2618, 0.585, 0.5992], ["O", 0.9322, 0.4069, 0.8417], ["O", 0.2508, 0.2242, 0.7619], ["O", 0.7198, 0.4346, 0.5306], ["O", 0.9569, 0.027, 0.4736], ["Si", 0.277, 0.3942, 0.7703], ["Si", 0.5629, 0.8679, 0.7953], ["Si", 0.1524, 0.8937, 0.6252], ["Si", 0.9115, 0.1889, 0.7706], ["O", 0.7528, 0.1688, 0.5174], ["O", 0.5841, 0.2638, 0.8337], ["O", 0.3448, 0.9562, 0.9763], ["N", 0.3963, 0.4515, 0.8056], ["Si", 0.0567, 0.9419, 0.717], ["O", 0.3232, 0.3284, 0.602], ["Si", 0.5056, 0.9962, 0.7092], ["Si", 0.0826, 0.1671, 0.9286], ["O", 0.3285, 0.6119, 0.6613], ["O", 0.4861, 0.9128, 0.6642], ["Si", 0.7574, 0.638, 0.7709], ["O", 0.3075, 0.8379, 0.6061], ["O", 0.107, 0.0266, 0.5999], ["Si", 0.8642, 0.311, 0.8778], ["Si", 0.9466, 0.6269, 0.6117], ["O", 0.4656, 0.9236, 0.7535], ["O", 0.1831, 0.06, 0.4434], ["O", 0.323, 0.5277, 0.5338], ["O", 0.9113, 0.6126, 0.789], ["N", 0.4353, 0.6758, 0.9716], ["O", 0.6382, 0.7001, 0.5246], ["O", 0.5691, 0.5132, 0.6693], ["O", 0.4678, 0.7383, 0.8133], ["O", 0.802, 0.9201, 0.5405], ["Si", 0.6784, 0.1261, 0.829], ["O", 0.7404, 0.3918, 0.9017], ["O", 0.4629, 0.4063, 0.8903], ["O", 0.7582, 0.1489, 0.7829], ["O", 0.1681, 0.2123, 0.6778], ["O", 0.747, 0.2538, 0.4385], ["Si", 0.8173, 0.019, 0.6935], ["O", 0.8433, 0.5813, 0.6489], ["O", 0.9181, 0.3512, 0.7588], ["N", 0.3373, 0.4044, 0.7178], ["O", 0.9898, 0.2965, 0.9147], ["O", 0.979, 0.1076, 0.9678], ["O", 0.835, 0.6935, 0.5783], ["O", 0.6492, 0.5471, 0.7984], ["Si", 0.8125, 0.0239, 0.5007], ["O", 0.0184, 0.1513, 0.8065], ["Si", 0.5887, 0.3678, 0.9208], ["O", 0.0372, 0.3466, 0.4426], ["O", 0.721, 0.9576, 0.4635], ["O", 0.1377, 0.4705, 0.7853], ["O", 0.9404, 0.1004, 0.7234], ["O", 0.2506, 0.7502, 0.4423], ["Y", 0.2033, 0.0592, 0.8203], ["O", 0.1614, 0.922, 0.6768], ["O", 0.9103, 0.8791, 0.6967], ["O", 0.6635, 0.0175, 0.9761], ["O", 0.1268, 0.9294, 0.7614], ["O", 0.8033, 0.1625, 0.8651], ["Si", 0.7692, 0.24, 0.6276], ["O", 0.754, 0.57, 0.4595], ["O", 0.5828, 0.4547, 0.9641], ["O", 0.3134, 0.2261, 0.8456], ["O", 0.459, 0.1473, 0.4404], ["O", 0.1455, 0.0637, 0.8969], ["O", 0.7625, 0.3364, 0.6706], ["O", 0.7028, 0.7945, 0.7728], ["Si", 0.4243, 0.5401, 0.696], ["O", 0.5265, 0.5043, 0.4754], ["N", 0.5912, 0.9838, 0.8317], ["O", 0.053, 0.5055, 0.5989], ["Si", 0.4368, 0.3311, 0.8438], ["O", 0.0536, 0.8358, 0.9767], ["O", 0.8531, 0.4628, 0.9789], ["Si", 0.4496, 0.237, 0.5847], ["Si", 0.658, 0.2825, 0.5418], ["O", 0.8028, 0.0841, 0.6463], ["O", 0.7609, 0.5702, 0.7238], ["Si", 0.4893, 0.5903, 0.7904], ["O", 0.1432, 0.548, 0.9765], ["O", 0.5676, 0.2185, 0.9443], ["O", 0.9759, 0.6613, 0.442], ["O", 0.0643, 0.7505, 0.618], ["O", 0.5248, 0.8339, 0.441], ["O", 0.7546, 0.7443, 0.9775], ["O", 0.8933, 0.2747, 0.5967], ["Si", 0.7161, 0.7939, 0.5611], ["Si", 0.4552, 0.9209, 0.6137], ["N", 0.3214, 0.4204, 0.4509], ["Si", 0.7327, 0.4999, 0.6788], ["Si", 0.2935, 0.2371, 0.7094], ["O", 0.6693, 0.021, 0.7134]]}, "definitions": "The barrier for holes is the channel's valence edge less the insulator's, and that for electrons is the insulator's conduction edge less the channel's. By our own rule, the glass's valence edge passes over one filled level for every 20 anions, which in oxides usually puts it 0.2 to 0.7 eV under the highest, and with nitrogen can put it further. Its conduction edge passes over up to as many empty levels that are spread over fewer than ten atoms.", "run_times": ["r²SCAN and HSE06 on the channel's crystal in our DFT code (8 atoms): 9 s on 16 vCPUs (AMD EPYC).", "melt, quench and vibrations of the glass with PET-MAD, 6 runs (114 atoms): 2,465 to 4,131 s each on 4 vCPUs (AMD EPYC).", "r²SCAN relaxation of the glass in our DFT code, 6 runs (114 atoms): 252 to 622 s each on 16 vCPUs (Intel Xeon).", "levels of the glass in our DFT code, once with HSE06 and twice with dielectric-dependent PBE0, 6 runs (114 atoms): 255 to 846 s each on 16 vCPUs (Intel Xeon).", "melt and quench of the insulator on the channel with PET-MAD, 10 runs (235 atoms): 722 to 1,293 s each on 16 vCPUs (AMD EPYC, Intel Xeon).", "r²SCAN relaxation of the stack in our DFT code, 10 runs (235 atoms): 107 to 227 s each on 16 vCPUs (Intel Xeon)."]}